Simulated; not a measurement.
{"formula": "GdN", "space_group": "Fm-3m", "property": "the band gap in the modified Becke–Johnson potential, a semilocal stand-in for a hybrid", "method": {"name": "the mBJ potential, starting from the crystal as relaxed in r²SCAN", "program": "VASP 6.6.1", "run_in": "mBJ", "in_general": "Tran and Blaha's potential (2009) is made for gaps. It is self-consistent on the ground state's structure and magnetic order, without spin–orbit coupling. In our tests against measured gaps, it erred by 0.2 eV without bias for 29 common s–p semiconductors, where r²SCAN was 0.55 too low. mBJ averaged 0.7 too low for wide-gap insulators, 0.4 for empty d shells and 1.3 for copper(I). Open d shells can be far off. VASP gives the potential and its levels, and our own scripts find the band edges.", "caveats": ["In an insulator, potentials of this kind put the f levels of Gd too near the Fermi level. So a real gap that involves them usually comes out too small, and is often missing where the shell holds electrons. With a partly filled shell mBJ's gap can also depend on the program. In our four tests, VASP and an all-electron code differed by 0.2 eV with Gd, and by 0.6 to 1.2 with Eu or Np, in both directions.", "The authors of mBJ fitted its two parameters to the measured band gaps of 23 solids, and this crystal may have been among them."]}, "notes": ["In an insulator, potentials of this kind put the f levels of Gd too near the Fermi level. So a real gap that involves them usually comes out too small, and is often missing where the shell holds electrons. With a partly filled shell mBJ's gap can also depend on the program. In our four tests, VASP and an all-electron code differed by 0.2 eV with Gd, and by 0.6 to 1.2 with Eu or Np, in both directions."], "structure": {"cell": {"a": 4.974}, "sites": [["Gd", "4a", 0, 0, 0], ["N", "4b", 0.5, 0.5, 0.5]], "relaxed_in": "r²SCAN", "starting_structure": "a measured one from the Crystallography Open Database"}, "values": {"band_gap_in_mBJ_in_eV": 0.6, "excess_of_the_least_direct_gap_over_the_band_gap_in_mBJ_in_eV": 0.4}, "notes_on_the_results": {"notes": ["Band gap in mBJ, by VASP, on the structure and in the magnetic order that r²SCAN gave: 0.60 eV, indirect, from Γ to X. Both edges belong to the majority spin. The least direct gap within one spin is 1.01 eV, at X.", "The potential's strength c, which follows from the cell's mean of |∇ρ|/ρ, is 1.32. Becke and Johnson's own potential has c = 1.", "Band gap in r²SCAN itself, by our DFT code in the ground state: none, as the valence and conduction bands overlap, by at least 0.47 eV.", "Moments within atomic spheres in mBJ: Gd 6.85 μB (r²SCAN has 6.93)."]}, "run_times": {"this_calculation": ["VASP, mBJ ground state and band-edge search, including its r²SCAN start (2 atoms, 9×9×9 k-mesh, spin-polarised): 85 s on 16 vCPUs (Intel Xeon)."]}}